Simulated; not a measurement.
{"material": "amorphous SiO₂/largely crystalline HfO₂ with an oxide layer of 50% Ra and 50% Yb", "family": "dipole layers between amorphous silica and largely crystalline hafnia", "design": {"dopant": "Yb", "codopant": "Ra", "share": 50}, "added_cations_1e14_per_cm2": {"Ra": 3.63, "Yb": 3.63}, "method": "Learned potentials made this structure. NEP89 quenched the two films, and PET-MAD relaxed them, and then, with every mass set to 25 u, melted the middle of the stack at 5000 K, held it at 3200 K for 4.5 ps, cooled it to 1400 K in 9 ps and then to 100 K, and relaxed it. r²SCAN in VASP at 420 eV (PAW, Γ point, dipole correction) then relaxed it for up to 12 steps, towards 0.12 eV/Å. Atoms tagged 0 stayed where the potentials put them, and those tagged 2 moved as one body. A threshold shift is the vacuum step of a blank, which is the same stack with a layer of HfO₂, less this stack's. The learned potential is poor for open 4f shells, so it melted Lu in place of Yb, and only the DFT relaxation tells the two apart. There Yb is trivalent, with its 4f electrons held in the core, so their levels are left out of the gap. Our DFT code has no PAW file of Eu, Gd or Yb with 4f in the core, so VASP calculated these cells. The undoped ones are our DFT code's.", "check_against_measurements": "This method missed its check: for six elements, differences between mean shifts were 0.32 V off, where 0.25 was allowed and predicting no change gives 0.44. That supports a large change's direction, and not its size. The other quantities are unchecked. No measured shift was compared for Ra. No measured shift was compared for Yb.", "limits": "There is no silicon channel, gate metal or fixed charge, and the layer was put at the interface by hand. The potentials have no explicit long-range electrostatics. PET-MAD's energies favour large dipoles more than r²SCAN's do, so it probably exaggerates differences between layers. The slab's free faces can set its gap. The melt's height is fixed by an assumed volume for each oxide, which the added thickness mostly repeats.", "note": "This is one small glass. Its step scatters from glass to glass by 0.6 to 1.2 V, depending on the layer, so only the mean of many is a prediction. A state's shares are of its weight inside VASP's PAW spheres, and another division would give other shares.", "zero_of_the_shifts": "The blank only adds HfO₂ to HfO₂, which should shift nothing, yet its vacuum step lies 0.26 ± 0.05 V from that of the stack with no layer, for an unknown cause. So the zero of these shifts is unsure by about that much, and those from the blank were mostly more negative than the measured ones.", "threshold_shift_of_all_cells_V": {"mean": -0.791, "standard_error": 0.085, "cells": 128, "mean_from_the_stack_with_no_layer": -0.526}, "r2SCAN": {"vacuum_step_hafnia_less_silica_eV": -0.634, "slab_gap_eV": 4.144, "highest_filled_state_shares": {"O": 0.89, "Si": 0.0, "Hf": 0.08, "Ra": 0.01, "Yb": 0.01}, "lowest_empty_state_shares": {"O": 0.21, "Si": 0.0, "Hf": 0.72, "Ra": 0.06, "Yb": 0.01}, "threshold_shift_V": 0.18, "largest_force_left_eV_per_angstrom": 0.108, "dopants": {"Ra": {"effective_coordination_number": 6.34, "oxygen_bond_angstrom": 2.804, "share_of_its_oxygens_on_Si": 0.3, "share_of_its_oxygens_on_Hf": 0.91}, "Yb": {"effective_coordination_number": 4.8, "oxygen_bond_angstrom": 2.157, "share_of_its_oxygens_on_Si": 0.83, "share_of_its_oxygens_on_Hf": 0.33}}, "Si_O_Si_bridges": 40, "oxygens_on_one_Si": 16, "O_O_bonds": 0}, "structure_from_the_learned_potentials": {"cell_angstrom": [10.5, 10.5, 30.0], "elements": "O O Si Si Si O O O Si O O Si O O Si O Si O Si Si O O O O O Si O Si O O O O Si O Si Si O O Si O O O O Si O O O O O O Si O O Si O O O O O O Si O Si O Si Si O O O Si Si O O O O O O O Hf O O Hf O Hf O Hf Hf O Hf O Hf Hf O O Hf O O O Hf O O O O O O Hf O O Hf O O Hf O O Hf O Hf O Hf O Hf Hf Hf O Hf O Hf O O O Hf O O O O O O O O O Hf O O Hf O Ra Yb O O Yb O Ra Yb O Yb Ra O O O Ra O O", "tags": "111000111001100110111010000111100000001000100111101011110011111010111000221111211121221112211211222122211221112111112111122122111212121122111112111111111111111111", "positions_angstrom": [[4.857, 8.717, 10.627], [8.825, 2.022, 10.613], [0.847, 8.271, 9.846], [5.177, 0.056, 7.034], [10.236, 8.836, 7.42], [8.065, 0.122, 8.733], [5.215, 1.831, 12.8], [1.399, 0.895, 10.94], [9.914, 3.02, 11.381], [1.141, 4.42, 7.814], [4.697, 5.555, 5.854], [0.851, 4.93, 15.178], [0.593, 3.803, 10.636], [2.021, 5.082, 5.449], [1.091, 3.98, 6.247], [2.166, 9.212, 9.69], [4.857, 7.292, 11.429], [6.965, 6.523, 6.997], [8.109, 0.542, 10.317], [4.783, 4.614, 9.599], [1.297, 6.634, 9.56], [5.476, 10.496, 8.597], [8.098, 6.6, 9.454], [4.266, 1.364, 6.635], [8.49, 2.088, 7.004], [3.159, 6.142, 5.979], [2.283, 10.496, 5.664], [5.199, 10.25, 10.147], [9.81, 4.983, 14.745], [3.667, 3.804, 12.225], [5.195, 6.002, 10.389], [9.384, 10.019, 6.624], [2.674, 8.983, 6.177], [4.204, 9.258, 6.755], [2.622, 1.268, 6.647], [8.585, 3.684, 6.661], [8.774, 4.814, 7.841], [2.877, 6.382, 7.566], [2.363, 0.345, 9.747], [6.706, 0.15, 6.428], [2.934, 7.616, 5.295], [1.292, 8.655, 7.009], [0.229, 10.154, 12.999], [8.154, 0.487, 7.155], [1.854, 2.555, 6.069], [6.54, 0.368, 10.862], [3.119, 4.729, 9.603], [0.105, 2.258, 12.656], [5.052, 3.146, 10.187], [9.471, 7.399, 7.227], [8.665, 4.432, 13.728], [7.084, 4.106, 6.07], [8.958, 8.179, 13.202], [8.001, 1.801, 15.261], [9.111, 4.306, 12.126], [3.514, 6.843, 12.276], [10.009, 3.853, 5.814], [5.543, 4.683, 8.217], [6.361, 4.127, 12.053], [0.284, 8.124, 11.342], [9.783, 9.1, 12.23], [6.236, 7.307, 12.249], [1.084, 0.954, 12.574], [2.164, 1.002, 8.207], [5.133, 3.138, 11.855], [2.068, 5.464, 8.63], [1.123, 3.614, 16.075], [3.833, 0.589, 10.391], [7.927, 0.348, 14.578], [8.352, 6.4, 7.86], [6.032, 5.204, 6.744], [10.206, 9.215, 9.001], [9.354, 3.524, 23.06], [1.848, 10.385, 22.441], [9.813, 2.001, 21.192], [7.412, 6.969, 19.303], [3.264, 8.937, 16.857], [2.248, 1.042, 13.689], [3.29, 8.785, 22.89], [9.964, 5.385, 21.044], [7.305, 4.15, 20.368], [5.986, 7.546, 20.449], [9.932, 8.869, 24.705], [5.53, 3.807, 21.307], [1.879, 1.79, 24.366], [3.06, 1.749, 22.703], [5.501, 1.072, 17.356], [4.971, 5.841, 21.651], [2.875, 6.876, 14.38], [4.108, 3.567, 22.856], [8.665, 1.606, 22.855], [0.471, 0.24, 20.648], [10.348, 8.832, 20.48], [6.789, 4.941, 23.6], [5.869, 0.133, 21.804], [3.257, 8.502, 20.921], [9.745, 7.219, 22.819], [7.191, 7.932, 24.631], [5.916, 6.805, 23.68], [1.653, 3.051, 18.8], [9.859, 10.36, 22.565], [1.483, 3.741, 22.566], [1.96, 8.837, 24.52], [7.079, 1.94, 21.592], [9.838, 0.908, 18.975], [0.605, 7.111, 24.28], [1.702, 7.001, 22.581], [4.78, 7.636, 18.68], [3.068, 8.958, 18.94], [1.124, 0.654, 16.538], [1.871, 5.216, 24.589], [3.38, 1.892, 19.386], [1.943, 1.967, 20.991], [4.038, 2.468, 17.536], [0.258, 2.168, 17.467], [1.927, 0.092, 19.286], [8.698, 5.429, 22.821], [4.256, 0.614, 15.522], [0.73, 3.718, 20.557], [7.046, 7.221, 16.299], [0.711, 7.016, 20.758], [3.002, 5.362, 22.881], [0.49, 3.573, 24.26], [1.61, 7.455, 19.004], [8.361, 8.728, 23.226], [9.874, 1.608, 24.548], [5.256, 8.15, 16.52], [2.049, 5.283, 20.683], [9.68, 3.593, 18.908], [7.358, 0.022, 23.224], [2.455, 10.247, 15.411], [9.895, 5.399, 24.601], [8.212, 2.985, 14.183], [5.375, 8.577, 22.443], [7.412, 7.104, 22.155], [6.314, 9.778, 17.014], [3.92, 6.952, 23.941], [4.286, 0.209, 23.128], [4.398, 3.758, 19.76], [6.674, 9.474, 20.402], [8.272, 2.449, 19.786], [6.934, 1.813, 18.542], [4.299, 6.436, 15.653], [0.666, 10.458, 24.154], [4.4, 0.176, 18.86], [8.61, 9.116, 18.122], [7.438, 5.768, 11.321], [1.51, 6.236, 15.859], [8.871, 9.948, 11.2], [5.861, 0.311, 14.108], [9.022, 2.059, 16.475], [7.399, 5.025, 17.66], [7.248, 7.594, 14.161], [5.437, 8.754, 14.546], [2.066, 4.939, 11.635], [3.753, 3.112, 14.832], [1.753, 5.089, 13.755], [4.593, 1.652, 21.12], [2.187, 8.641, 14.313], [3.013, 5.4, 18.106], [6.419, 2.031, 15.709], [7.614, 5.608, 13.707]]}, "structure_after_r2SCAN": {"cell_angstrom": [10.5, 10.5, 30.0], "elements": "O O Si Si Si O O O Si O O Si O O Si O Si O Si Si O O O O O Si O Si O O O O Si O Si Si O O Si O O O O Si O O O O O O Si O O Si O O O O O O Si O Si O Si Si O O O Si Si O O O O O O O Hf O O Hf O Hf O Hf Hf O Hf O Hf Hf O O Hf O O O Hf O O O O O O Hf O O Hf O O Hf O O Hf O Hf O Hf O Hf Hf Hf O Hf O Hf O O O Hf O O O O O O O O O Hf O O Hf O Ra Yb O O Yb O Ra Yb O Yb Ra O O O Ra O O", "tags": "111000111001100110111010000111100000001000100111101011110011111010111000221111211121221112211211222122211221112111112111122122111212121122111112111111111111111111", "positions_angstrom": [[4.881, 8.786, 10.592], [8.837, 2.14, 10.526], [0.851, 8.295, 9.86], [5.177, 0.056, 7.034], [10.236, 8.836, 7.42], [8.065, 0.122, 8.733], [5.282, 1.986, 12.822], [1.4, 0.966, 10.926], [9.919, 3.147, 11.315], [1.141, 4.42, 7.814], [4.697, 5.555, 5.854], [0.854, 5.229, 15.117], [0.642, 3.903, 10.603], [2.021, 5.082, 5.449], [1.091, 3.98, 6.247], [2.161, 9.248, 9.706], [4.821, 7.37, 11.386], [6.965, 6.523, 6.997], [8.121, 0.642, 10.292], [4.788, 4.649, 9.61], [1.309, 6.665, 9.558], [5.476, 10.496, 8.597], [8.109, 6.659, 9.434], [4.266, 1.364, 6.635], [8.49, 2.088, 7.004], [3.159, 6.142, 5.979], [2.283, 10.496, 5.664], [5.215, 10.323, 10.155], [9.813, 5.166, 14.682], [3.807, 4.041, 12.226], [5.16, 6.089, 10.341], [9.384, 10.019, 6.624], [2.674, 8.983, 6.177], [4.204, 9.258, 6.755], [2.622, 1.268, 6.647], [8.585, 3.684, 6.661], [8.774, 4.814, 7.841], [2.877, 6.382, 7.566], [2.366, 0.382, 9.759], [6.706, 0.15, 6.428], [2.934, 7.616, 5.295], [1.292, 8.655, 7.009], [0.25, 10.253, 12.994], [8.154, 0.487, 7.155], [1.854, 2.555, 6.069], [6.556, 0.475, 10.833], [3.125, 4.754, 9.599], [0.05, 2.35, 12.591], [4.997, 3.152, 10.17], [9.471, 7.399, 7.227], [8.692, 4.588, 13.658], [7.084, 4.106, 6.07], [8.904, 8.305, 13.17], [8.093, 2.093, 15.294], [9.164, 4.477, 12.061], [3.445, 6.994, 12.204], [10.009, 3.853, 5.814], [5.543, 4.683, 8.217], [6.491, 4.173, 11.819], [0.276, 8.19, 11.359], [9.79, 9.211, 12.226], [6.162, 7.354, 12.263], [1.07, 1.077, 12.557], [2.164, 1.002, 8.207], [5.196, 3.234, 11.823], [2.068, 5.464, 8.63], [1.196, 4.018, 16.118], [3.837, 0.638, 10.39], [8.042, 0.595, 14.719], [8.352, 6.4, 7.86], [6.032, 5.204, 6.744], [10.206, 9.215, 9.001], [9.408, 4.025, 23.031], [1.902, 10.885, 22.412], [9.867, 2.489, 21.176], [7.436, 7.428, 19.316], [3.284, 9.328, 16.864], [2.224, 1.289, 13.66], [3.345, 9.286, 22.861], [10.019, 5.867, 21.038], [7.322, 4.57, 20.306], [6.036, 8.032, 20.432], [9.987, 9.369, 24.676], [5.553, 4.287, 21.256], [1.933, 2.29, 24.337], [3.114, 2.249, 22.674], [5.552, 1.455, 17.379], [5.033, 6.334, 21.645], [2.822, 7.196, 14.31], [4.162, 4.067, 22.827], [8.72, 2.106, 22.827], [0.519, 0.705, 20.623], [10.418, 9.31, 20.475], [6.844, 5.441, 23.572], [5.924, 0.616, 21.784], [3.271, 8.989, 20.917], [9.799, 7.719, 22.79], [7.246, 8.432, 24.602], [5.97, 7.305, 23.651], [1.693, 3.466, 18.79], [9.913, 10.86, 22.536], [1.538, 4.241, 22.538], [2.014, 9.337, 24.491], [7.149, 2.398, 21.553], [9.889, 1.346, 18.973], [0.659, 7.612, 24.251], [1.756, 7.501, 22.552], [4.804, 8.1, 18.68], [3.1, 9.395, 18.924], [1.215, 1.071, 16.542], [1.926, 5.716, 24.56], [3.432, 2.348, 19.371], [2.004, 2.469, 20.983], [4.134, 2.893, 17.545], [0.332, 2.559, 17.473], [2.0, 0.56, 19.303], [8.753, 5.929, 22.792], [4.28, 0.983, 15.553], [0.789, 4.194, 20.53], [6.992, 7.524, 16.285], [0.779, 7.488, 20.735], [3.056, 5.862, 22.852], [0.545, 4.074, 24.232], [1.645, 7.931, 18.982], [8.416, 9.228, 23.197], [9.929, 2.108, 24.519], [5.249, 8.501, 16.513], [2.07, 5.767, 20.628], [9.733, 4.027, 18.901], [7.412, 0.522, 23.195], [2.51, 10.623, 15.406], [9.949, 5.899, 24.572], [8.266, 3.124, 14.058], [5.43, 9.077, 22.414], [7.467, 7.617, 22.145], [6.264, 10.147, 16.931], [3.975, 7.452, 23.912], [4.341, 0.709, 23.099], [4.386, 4.246, 19.756], [6.735, 9.954, 20.394], [8.326, 2.875, 19.768], [7.024, 2.179, 18.515], [4.226, 6.788, 15.585], [0.721, 10.958, 24.125], [4.452, 0.618, 18.882], [8.605, 9.539, 18.094], [7.458, 5.908, 11.307], [1.374, 6.647, 15.698], [8.913, 10.078, 11.183], [5.948, 0.578, 14.246], [9.118, 2.521, 16.458], [7.543, 5.4, 17.684], [7.186, 7.731, 14.15], [5.497, 9.032, 14.522], [2.121, 5.051, 11.643], [3.848, 3.496, 14.864], [1.781, 5.284, 13.728], [4.65, 2.145, 21.101], [2.334, 9.005, 14.286], [2.993, 5.796, 18.006], [6.514, 2.355, 15.732], [7.588, 5.724, 13.665]]}, "run_times": ["melt and quench of 2 cells with the learned potential PET-MAD, 64 runs (162 atoms): 2,057 to 6,083 s each on 4 vCPUs (AMD EPYC, Intel Xeon).", "r²SCAN relaxation in VASP, 128 runs (162 atoms): 1,213 to 7,098 s each on 16 vCPUs (AMD EPYC, Intel Xeon).", "HSE06 single point in VASP, 4 runs (162 atoms): 1,849 to 2,240 s each on 16 vCPUs (AMD EPYC, Intel Xeon)."]}